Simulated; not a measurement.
{"material": "amorphous B₄₇N₄₆C₇ at 3.114 g/cm³", "nominal_atomic_percent": {"B": 47.0, "C": 7.0, "N": 46.0}, "how_its_cells_were_made": "Learned potentials (NEPs) cooled 6 melts of about 100 atoms (starting temperature 5300 to 6400 K) at 52 to 740 K/ps, at the stated density. Of several coolings of each, the amorphous one of lowest energy was annealed by the learned potential PET-MAD. The amorphous ones were 6 from NEP89. VASP, in r²SCAN+rVV10 without spin, then relaxed each glass's atoms at 0 K. Springs hindered gas molecules from forming while it was hot. The density is an input. So fast a quench leaves far more dangling bonds than a real film has, and the composition may really crystallise or unmix.", "cell": "Number 3 of 6. One cell's values scatter about the glass's.", "atoms_in_the_cell": {"B": 46, "C": 7, "N": 46}, "structure": {"method": "A learned potential's quench, last relaxed in r²SCAN+rVV10 by our DFT code.", "cubic_cell_side_angstrom": 8.678, "positions_angstrom": {"B": [[1.32, 3.68, 2.93], [5.55, 0.27, 6.48], [4.76, 3.29, 1.0], [2.22, 0.26, 3.25], [1.71, 6.97, 1.67], [0.45, 7.67, 3.89], [0.61, 1.22, 7.35], [1.59, 7.3, 6.11], [6.78, 4.58, 1.04], [5.08, 5.16, 7.95], [2.96, 2.33, 4.35], [8.2, 0.2, 1.8], [4.6, 7.57, 8.49], [5.26, 0.87, 0.47], [8.64, 3.42, 6.4], [7.7, 2.48, 2.87], [2.82, 6.67, 8.28], [1.87, 4.31, 5.05], [2.91, 2.36, 1.99], [7.65, 7.25, 6.1], [0.28, 5.59, 4.77], [7.35, 1.32, 6.4], [2.3, 6.32, 4.05], [6.51, 7.05, 1.3], [2.29, 4.35, 0.64], [7.13, 8.5, 8.31], [7.14, 0.35, 4.16], [7.59, 6.13, 8.29], [4.93, 6.36, 4.06], [1.18, 5.14, 7.25], [2.21, 0.31, 0.69], [7.15, 2.15, 0.2], [3.07, 0.4, 7.09], [5.05, 2.5, 7.34], [5.5, 4.59, 5.74], [3.28, 3.54, 6.75], [0.76, 7.68, 8.01], [0.72, 1.87, 4.62], [2.62, 2.55, 8.27], [4.37, 5.68, 1.59], [5.13, 1.69, 2.93], [4.03, 6.8, 6.15], [4.72, 8.03, 2.32], [5.61, 2.23, 4.82], [4.29, 0.1, 4.63], [0.63, 2.51, 0.97]], "C": [[7.49, 4.71, 3.2], [1.78, 7.41, 3.13], [4.98, 4.03, 3.38], [8.13, 3.94, 7.75], [6.54, 5.93, 6.21], [2.96, 0.84, 1.97], [4.56, 0.71, 1.83]], "N": [[6.95, 8.59, 5.63], [7.3, 3.57, 8.66], [4.64, 5.34, 3.07], [8.0, 7.45, 7.65], [4.75, 7.74, 3.71], [1.61, 6.56, 7.45], [2.25, 4.14, 7.76], [4.79, 3.99, 6.97], [8.11, 1.77, 1.52], [1.9, 1.08, 4.38], [4.34, 1.53, 4.27], [8.13, 8.47, 3.3], [2.74, 6.6, 5.4], [0.7, 4.58, 5.85], [7.02, 8.38, 1.13], [1.48, 0.06, 6.88], [7.19, 3.89, 2.35], [3.54, 1.91, 7.3], [7.67, 5.5, 4.06], [1.53, 5.07, 3.85], [4.18, 8.42, 6.04], [8.6, 5.13, 7.92], [1.4, 1.76, 8.58], [5.55, 2.22, 0.12], [0.23, 2.81, 3.66], [6.32, 5.85, 7.57], [5.89, 1.81, 6.26], [4.98, 7.02, 1.29], [2.68, 5.92, 1.01], [6.59, 1.63, 3.69], [5.01, 3.08, 2.46], [5.44, 3.71, 4.59], [2.81, 3.38, 5.41], [3.27, 3.13, 0.81], [4.12, 6.37, 7.65], [0.04, 2.03, 5.98], [7.32, 5.96, 1.1], [0.3, 7.05, 5.27], [5.63, 8.56, 7.97], [7.73, 1.14, 7.84], [5.16, 4.69, 0.73], [1.08, 3.78, 1.41], [0.99, 8.03, 0.86], [5.16, 6.05, 5.46], [2.64, 3.07, 3.13], [3.2, 8.25, 8.43]]}}, "density": {"method": "It's an input.", "g_per_cm3": 3.11}, "pressure": {"method": "The static pressure at that density, in r²SCAN+rVV10 by our DFT code.", "known_error": "It was within 1.5 GPa of VASP's in 19 films. It depends on the quench, and isn't a prediction of a deposited film's stress.", "caution": "Some of these results are doubtful; see the notes after them.", "gpa": 13.3, "notes_on_the_results": {"caution": ["At this density the quenched network is strongly compressed, so the values below aren't those of a film that is free of stress."]}}, "thermal_conductivity": {"method": "Calculated by the harmonic theory of Allen and Feldman, in r²SCAN+rVV10 without spin, by our plane-wave PAW DFT code. That relaxed the cell's atoms again at its volume, to 0.003 eV/Å, and found its force constants by perturbation theory, at 500 eV and the k-point (¼, ¼, ¼). They were interpolated to 4×4×4 wavevectors, with the long-ranged forces of the Born charges. A mode's diffusivity sums its couplings to the others by the heat flux, and we gave that sum's delta function a Gaussian's standard deviation of 2.6 meV, which is four spacings of the lower half of the modes. The modes have Bose–Einstein statistics, and the structure is frozen at every temperature. Anharmonicity, the long free paths of sound waves, any electrons' heat and a film's interfaces are left out.", "known_error": "It failed its check, and can read far too low. For 17 films of silicon nitride, silicon and carbon at room temperature, it gave a median 0.7 of the measured value, and 0.4 to 1.0 for eight in ten. It told them apart no better than one constant does. Hydrogenated silicon came out at a third of the measured value, and a bulk diamond-like carbon at under a tenth. Three carbon films read 0.8 to 1.5 at room temperature, and 0.4 to 0.9 at 100 K.", "cautions": ["Some of these results are doubtful; see the notes after them."], "at_300_k_w_per_m_k": 2.24, "along_x_y_and_z_at_300_k_w_per_m_k": [1.78, 2.32, 2.62], "by_temperature_w_per_m_k": {"100 K": 0.478, "150 K": 0.926, "200 K": 1.4, "250 K": 1.85, "300 K": 2.24, "400 K": 2.82, "500 K": 3.22, "600 K": 3.48}, "notes_on_the_results": {"cautions": ["In this cell, halving or doubling the Gaussian changes the value at 300 K by 12%.", "In this cell, halving or doubling the Gaussian changes the value at 100 K by 39%."]}}, "dielectric_response": {"method": "Perturbation theory in r²SCAN+rVV10 by our DFT code, on a shifted 2×2×2 mesh, with the ions' part from the harmonic modes at Γ. One soft mode can dominate that part in a cell.", "known_error": "These weren't checked against measurements, and defect levels in a quenched cell's gap can inflate them. In 16 cells the electronic constant was a median 7% above that of a method in VASP, and the static one 11%.", "electronic_dielectric_constant": 5.41, "static_dielectric_constant": 9.97, "mean_born_charges_e": {"B": 2.15, "C": 0.06, "N": -2.16}}, "run_times": ["r²SCAN+rVV10 relaxation, perturbation theory with a field and Allen–Feldman sums in our DFT code (99 atoms): 322 s on 16 vCPUs (AMD EPYC)."]}